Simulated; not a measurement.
{"formula": "PbF2", "space_group": "Fm-3m", "property": "relaxed structure and ground state", "method": {"name": "AM05", "program": "VASP 6.6.1", "in_general": "The crystal is relaxed with density functional theory in VASP, a plane-wave PAW code, using AM05, a GGA functional, with spin. DFT starts from a learned potential's guess (PET-MAD or PET-OMat) where that lies near the starting structure, and from the starting structure too where the guess goes far. A few collinear magnetic orders are tried wherever a moment survives, and the relaxation keeps the starting symmetry unless such an order lowers it. All this is at 0 K, for perfectly ordered crystals, without zero-point energy, spin–orbit coupling, a Hubbard U or long-range dispersion forces. VASP gives the energies, forces and stresses, and our own optimiser moves the atoms and the cell, with the stress corrected for the finite cutoff.", "caveats": ["Spin–orbit coupling, which is left out, may narrow this gap. In our tests on 186 insulators with lead, pooled over methods from PBE and r²SCAN to hybrids and G₀W₀, it took 0.3 eV off the gap in the median, and up to 1.4."]}, "structure": {"cell": {"a": 5.932}, "sites": [["Pb", "4a", 0, 0, 0], ["F", "8c", 0.25, 0.25, 0.25]], "relaxed_in": "AM05", "starting_structure": "a measured one from the Crystallography Open Database", "before_relaxation": {"space_group": "Fm-3m", "cell": {"a": 5.94}, "sites": [["Pb", "4a", 0, 0, 0], ["F", "8c", 0.25, 0.25, 0.25]]}}, "values": {"volume_Å3_per_atom": 17.39, "density_g_per_cm3": 7.8, "band_gap_eV": 4.41, "least_direct_gap_eV": 4.55, "magnetic_order": "none"}, "measured": ["Measured at an unlisted temperature: a = 5.940 Å (Achary and Tyagi, Powder Diffraction, 2005; COD 9014557). The relaxed volume is 0.4% smaller."], "notes_on_the_results": {"notes": ["Relaxed PbF₂: space group Fm-3m, 3 atoms in the primitive cell, 17.39 Å³ per atom, 7.80 g/cm³", "Neighbours: Pb has 8 F at 2.57 Å [PbF₈ cube]. F has 4 Pb at 2.57 Å.", "Elemental F couldn't be calculated in AM05, so there is no formation energy.", "Magnetism: no moments survive from a start with parallel spins.", "Band gap (AM05): 4.41 eV, indirect, from W to X. The least direct gap is 4.55 eV, at X. Spin–orbit coupling, which is left out, may narrow this gap. In our tests on 186 insulators with lead, pooled over methods from PBE and r²SCAN to hybrids and G₀W₀, it took 0.3 eV off the gap in the median, and up to 1.4."]}, "run_times": {"this_calculation": ["VASP, AM05 single point (3 atoms, 5×5×5 k-mesh, spin-polarised, light settings): 12 s on 16 vCPUs (Intel Xeon).", "The learned potential PET-OMat, finite-difference Hessian to precondition DFT's relaxation, 2 runs (3 atoms): 9 s each on 4 vCPUs (AMD EPYC).", "VASP, AM05 relaxation, 2 runs (3 atoms, 3 steps): 26 s (5×5×5 k-mesh) and 29 s (7×7×7 k-mesh) on 16 vCPUs (AMD EPYC).", "VASP, AM05 single point with band energies (3 atoms, 6×6×6 k-mesh, bands at 56 k-points): 24 s on 16 vCPUs (AMD EPYC).", "Together these used 25 vCPU-minutes."]}}